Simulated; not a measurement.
{"formula": "RbEu2I5", "space_group": "P2_1/c", "property": "orbital make-up of the electronic states", "method": {"name": "r²SCAN+rVV10, with Löwdin's projections of the states", "program": "our DFT code", "known_error": "In our tests on 61 crystals, our DFT code and VASP agreed within 0.05 eV on a centre and 1 point on a share nine times in ten, but another choice of orbitals often changes a share by 10 to 60% of itself, and typically moves a centre by 0.1 eV, or by 0.3 for an early metal's d and 0.7 for a metal's p."}, "notes": ["Our DFT code projects the states on free atoms' orbitals, made orthogonal by Löwdin's method, and our own script averages over energy, so counts and shares are approximate.", "A shell's centre is the mean energy of the middle 80% of its filled states, over all its element's atoms, and its marks are the means around their 10% and 90% points. Its count includes its share of the bonds, so a formally empty shell has one too.", "Energies are from the valence-band top, and states are counted down to −12 eV, or −17 for Rb 4p, Eu 5d and I 5p. A shell may have gaps between its marks, so its centre is a mean and needn't be a level. Weight in a distant band can pull a mark far out, and the centre too.", "The shares of the highest filled and the lowest empty state are means over any states that are degenerate with them. Those within 0.3 eV can differ, since a flatter band nearby can outweigh that state.", "The rest of the states lies in shells that aren't named, such as most elements' outer s, or in no orbital, as between the atoms. Most metals' empty p shells aren't projected on, so their neighbours' counts and shares take in part of that weight.", "The d shell of Eu is wide enough to take in part of the neighbours' states, so its weight in the filled states can be too high.", "These states are calculated without spin–orbit coupling, which would split Eu 4f, I 5p and Rb 4p.", "The remaining notes are on the crystal's structure and ground state.", "r²SCAN can make the volume of a compound of divalent Eu 5% too small.", "r²SCAN puts europium's filled 4f states too high, so the real gap may be much wider than r²SCAN's.", "With spin–orbit coupling a gap in r²SCAN+rVV10 is usually too narrow, so it needn't be nearer the real one than the gap without.", "r²SCAN+rVV10 can choose the wrong magnetic order, or give one to a crystal that really has none."], "caution": "The crystal's structure or ground state is in some doubt; see the notes after the results.", "structure": {"cell": {"a": 9.98, "b": 8.929, "c": 14.092, "beta": 90.26}, "sites": [["Rb", "4e", 0.0067, 0.0557, 0.332], ["Eu", "4e", 0.2516, 0.5763, 0.4933], ["Eu", "4e", 0.4977, 0.5295, 0.1801], ["I", "4e", 0.0405, 0.1781, 0.0803], ["I", "4e", 0.2699, 0.6868, 0.7184], ["I", "4e", 0.2804, 0.1617, 0.8155], ["I", "4e", 0.2845, 0.5417, 0.9979], ["I", "4e", 0.4573, 0.1639, 0.0969]], "relaxed_in": "r²SCAN+rVV10", "starting_structure": "a calculated one from the Materials Project"}, "values": {"filled_shells": {"Rb 4p": {"electrons_per_atom": 6.0, "centre_eV": -12.42, "lower_mark_eV": -12.5, "upper_mark_eV": -12.4}, "Eu 5d": {"electrons_per_atom": 1.3, "centre_eV": null, "lower_mark_eV": null, "upper_mark_eV": -3.0}, "Eu 4f": {"electrons_per_atom": 7.0, "centre_eV": -0.19, "lower_mark_eV": -0.3, "upper_mark_eV": 0.0}, "I 5p": {"electrons_per_atom": 5.4, "centre_eV": -3.76, "lower_mark_eV": -4.9, "upper_mark_eV": -2.8}}, "shares_within_0.3_eV_of_the_valence_band_top_percent": {"Eu 4f": 99, "I 5p": 1}, "shares_within_0.3_eV_of_the_conduction_band_bottom_percent": {"Eu 5d": 79, "I 5p": 5, "the rest": 16}, "shares_of_the_highest_filled_state_percent": {"Eu 4f": 98, "I 5p": 2}, "shares_of_the_lowest_empty_state_percent": {"Eu 5d": 77, "I 5p": 4, "Eu 4f": 1, "the rest": 18}, "other_spins_edge_below_the_valence_band_top_eV": 2.44, "other_spins_edge_above_the_conduction_band_bottom_eV": 0.43, "top_and_bottom_have_opposite_spins": false}, "ground_state": {"method": "r²SCAN+rVV10", "program": "our DFT code", "energy_above_hull_meV_per_atom": 0, "magnetic_order": "ferromagnetic", "kind_of_order_is_decided_in_this_method": false}, "notes_on_the_results": {"notes": ["Part of Eu 5d lies far down, among the s bands, which pull its lower mark down to −13.9 eV, and can pull its centre too, which comes out at −5.60 eV, so neither is given as a value.", "The highest energy at which Rb 4p holds most of the states is −12.31 eV, and the next band begins 6.90 eV above that.", "The remaining notes are on the crystal's structure and ground state.", "The magnetic order is undecided, since the lowest states are too close to rank with confidence.", "The gap depends on the order: in r²SCAN+rVV10 and on the same k-points, another state, with opposed spins and no net moment, has a gap that is 0.05 eV wider.", "The ground state's band edges weren't searched for again with spin–orbit coupling, so its gap with that may be too wide."]}, "run_times": {"this_property": ["Our DFT code, r²SCAN+rVV10 single point with density of states (32 atoms, 3×3×3 k-mesh, 168-point k-mesh for the density of states, spin-polarised): 11 min on 16 vCPUs (AMD EPYC)."]}}